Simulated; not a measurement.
{"formula": "CdNiF4", "space_group": "Cmmm", "property": "relaxed structure and formation energy", "method": {"name": "r²SCAN+U (U = 2.4 eV on Ni)", "program": "dft", "known_error": "On oxides and halides with a U in our tests, it missed measured formation enthalpies by 0.03 eV per atom and volumes by 1% on average. Its competing phases and elements may have used any of our builds. Put on one zero, their energies agreed within 0.13 meV per atom in nine of ten, but about one magnetic run in fifty ended in another state."}, "notes": ["A learned potential took the relaxation's first steps, and DFT finished it. No distortion of lower symmetry was looked for, except any that an order of spins or orbitals brings, so the crystal may be unstable against one.", "The hull is built from a list of measured and predicted phases of these elements, in the same method. Most of those were relaxed by a learned potential and then loosely by DFT, which in a few left the potential's cell as it was.", "The energies of the metals with a U, and of O₂, F₂ and Cl₂, each have a shift that is fitted to measured formation enthalpies.", "In our tests on fluorides of Cr and Co, the method favoured the metal's higher valence by about 0.2 eV per metal atom, which bears on the energy above the hull.", "A label such as F1 counts that element's sites, in the structure's order.", "The formation energy is relative to hcp Cd, Ni's fitted energy and F₂'s fitted energy.", "Our list of phases has no other structure of this formula, so none was compared.", "Its gap is called direct or indirect in the zone of the magnetic cell, which is twice as large as the crystal's primitive cell and folds its bands.", "In our tests on five chlorides and bromides, the gap in r²SCAN with a U was up to 1.5 eV too narrow. We have tested no fluoride, whose gap may be several eV too narrow.", "r²SCAN+U can choose the wrong magnetic order, or give one to a crystal that really has none."], "structure": {"cell": {"a": 6.95, "b": 6.978, "c": 3.252}, "sites": [["Cd", "2a", 0, 0, 0], ["Ni", "2c", 0.5, 0, 0.5], ["F", "4h", 0.2153, 0, 0.5], ["F", "4i", 0, 0.3195, 0]], "relaxed_in": "r²SCAN+U (U = 2.4 eV on Ni)", "before_relaxation": {"source": "a calculated one from the Alexandria database", "space_group": "Cmmm", "cell": {"a": 7.037, "b": 7.077, "c": 3.301}, "sites": [["Cd", "2a", 0, 0, 0], ["Ni", "2c", 0.5, 0, 0.5], ["F", "4h", 0.2156, 0, 0.5], ["F", "4i", 0, 0.3204, 0]]}}, "values": {"formation_energy_eV_per_atom": -2.36, "energy_above_hull_meV_per_atom": 49, "band_gap_eV": 3.64, "gap_is_direct": true, "least_direct_gap_eV": 3.64, "density_g_per_cm3": 5.2, "volume_Å3_per_atom": 13.14, "magnetic_order": "antiferromagnetic", "kind_of_order_is_decided_in_this_method": true, "net_moment_μB_per_formula_unit": 0.0, "dimensions_of_bonding": 3, "is_polar": false, "nearest_neighbours_Å": {"Ni–F": 1.98, "Cd–F": 2.21}, "neighbours": {"Cd": "6 F (4 at 2.21 and 2 at 2.23 Å) [CdF₆ octahedron, angles 85 to 95°]", "Ni": "6 F (2 at 1.98 and 4 at 2.06 Å) [NiF₆ octahedron, angles 76 to 104°]", "F1": "1 Ni at 1.98 Å and 2 Cd at 2.21 Å", "F2": "2 Ni at 2.06 Å and 1 Cd at 2.23 Å"}, "shortest_distances_of_other_pairs_Å": {"Cd–Cd": 3.25, "Ni–Ni": 3.25, "Cd–Ni": 3.84}, "lowest_mixture_of_other_formulas": [{"formula": "CdF2", "space_group": "Fm-3m", "share_of_atoms": 0.5, "formation_energy_eV_per_atom": -2.509, "structure_is_from": "the Materials Project"}, {"formula": "NiF2", "space_group": "P4_2/mnm", "share_of_atoms": 0.5, "formation_energy_eV_per_atom": -2.309, "structure_is_from": "the Materials Project"}], "energy_above_that_mixture_meV_per_atom": 49}, "notes_on_the_results": {"notes": ["Through its 6 F, Cd shares edges with 2 Cd, and corners with 8 Ni. Through its 6 F, Ni shares edges with 2 Ni, and corners with 8 Cd.", "Occupations of the d shells' natural orbitals, out of 1 for each spin, with U = 2.4 eV on Ni: Ni, majority 1.00 × 5 and minority 1.00 × 3, 0.10, 0.09."]}, "run_times": {"relaxation_and_ground_state": ["The learned potential PET-OMat, first guess at the structure, which DFT may not use (6 atoms): 8 s on 4 vCPUs (AMD EPYC).", "r²SCAN+U single point, 11 runs: from 6 s (6 atoms, 64 k-points, light settings) to 18 s (6 atoms, 512 k-points, spin-polarised) on 4 vCPUs (Intel Xeon), summing to 1.9 min.", "r²SCAN+U single point (12 atoms, 256 k-points, spin-polarised): 14 s on 16 vCPUs (Intel Xeon).", "r²SCAN+U relaxation (6 atoms, 128 k-points, spin-polarised, 5 steps): 18 s on 4 vCPUs (Intel Xeon).", "r²SCAN+U single point with band energies, 2 runs (12 atoms, 256 k-points, spin-polarised): 6 s (bands at 5 k-points) and 18 s (bands at 121 k-points) on 16 vCPUs.", "Together these used 20 vCPU-minutes."]}}